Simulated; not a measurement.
{"formula": "La2GaN3", "space_group": "C2/c", "property": "relaxed structure and formation energy", "method": {"name": "r²SCAN", "program": "dft", "known_error": "On compounds other than oxides and halides in our tests, it missed measured formation enthalpies by 0.06 eV per atom and volumes by 1.6% on average. Its competing phases and elements may have used any of our builds. Put on one zero, their energies agreed within 0.13 meV per atom in nine of ten, but about one magnetic run in fifty ended in another state."}, "notes": ["A learned potential took the relaxation's first steps, and DFT finished it. No distortion of lower symmetry was looked for, except any that an order of spins or orbitals brings, so the crystal may be unstable against one.", "The hull is built from a list of measured and predicted phases of these elements, in the same method. Most of those were relaxed by a learned potential and then loosely by DFT, which in a few left the potential's cell as it was.", "A label such as La1 counts that element's sites, in the structure's order.", "The formation energy is relative to double hcp La, α-Ga and N₂ molecules.", "Our list of phases has no other structure of this formula, so none was compared.", "The gap in r²SCAN is typically 20 to 30% too narrow, by our tests."], "structure": {"cell": {"a": 5.714, "b": 10.932, "c": 11.993, "beta": 93.48}, "sites": [["La", "8f", 0.2391, 0.1053, 0.4252], ["La", "8f", 0.2395, 0.2068, 0.8491], ["Ga", "8f", 0.2308, 0.4985, 0.3372], ["N", "4e", 0, 0.5982, 0.25], ["N", "4e", 0, 0.9926, 0.25], ["N", "8f", 0.1741, 0.3229, 0.3703], ["N", "8f", 0.2176, 0.1005, 0.0286]], "relaxed_in": "r²SCAN", "before_relaxation": {"source": "a calculated one from the Materials Project", "space_group": "C2/c", "cell": {"a": 5.711, "b": 10.933, "c": 11.988, "beta": 93.54}, "sites": [["La", "8f", 0.2392, 0.1054, 0.4253], ["La", "8f", 0.2391, 0.2068, 0.8491], ["Ga", "8f", 0.2305, 0.4984, 0.3372], ["N", "4e", 0, 0.5991, 0.25], ["N", "4e", 0, 0.9918, 0.25], ["N", "8f", 0.174, 0.3226, 0.3704], ["N", "8f", 0.2181, 0.1005, 0.0282]]}}, "values": {"formation_energy_eV_per_atom": -1.264, "energy_above_hull_meV_per_atom": 0, "cohesive_energy_eV_per_atom": 5.44, "band_gap_eV": 2.08, "gap_is_direct": false, "least_direct_gap_eV": 2.19, "density_g_per_cm3": 6.92, "volume_Å3_per_atom": 15.58, "magnetic_order": "none", "dimensions_of_bonding": 3, "is_polar": false, "nearest_neighbours_Å": {"Ga–N": 1.91, "La–N": 2.46}, "neighbours": {"La1": "7 N (6 at 2.49 to 2.73 and 1 at 3.12 Å), 4 Ga at 3.06 to 3.37 Å and 5 La at 3.53 to 3.89 Å", "La2": "7 N (6 at 2.46 to 2.80 and 1 at 3.27 Å), 4 Ga at 3.18 to 3.67 Å and 7 La at 3.51 to 3.92 Å [2 more N at 3.83 to 3.87 Å]", "Ga": "4 N (1 at 1.91, 2 at 1.96 and 1 at 1.99 Å), 6 La at 3.06 to 3.37 Å and 1 Ga at 3.27 Å [GaN₄ tetrahedron, angles 101 to 122°]", "N1": "2 Ga at 1.96 Å (113° apart) and 4 La (2 at 2.65 and 2 at 2.76 Å)", "N2": "2 Ga at 1.91 Å (176° apart) and 4 La (2 at 2.73 and 2 at 2.80 Å)", "N3 and N4": "1 Ga at 1.96 to 1.99 Å and 5 La (4 at 2.46 to 2.73 and 1 at 3.12 to 3.27 Å)"}, "lowest_mixture_of_other_formulas": [{"formula": "LaN", "space_group": "I4mm", "share_of_atoms": 0.667, "formation_energy_eV_per_atom": -1.531, "structure_is_from": "our own calculations"}, {"formula": "GaN", "space_group": "P6_3mc", "share_of_atoms": 0.333, "formation_energy_eV_per_atom": -0.653, "structure_is_from": "the Materials Project"}], "energy_above_that_mixture_meV_per_atom": -26}, "measured": ["Measured on La2GaN3 (phase not stated): density 6.97 g/cm³ (167 K, calculated from X-ray cell)."], "notes_on_the_results": {"notes": ["Through its 7 N, La1 shares a face with 1 La, edges with 8 La and 4 Ga, and corners with 7 La and 1 Ga. Through its 7 N, La2 shares faces with 2 La, edges with 7 La and 3 Ga, and corners with 5 La and 3 Ga. Through its 4 N, Ga shares edges with 7 La, and corners with 4 La and 2 Ga (Ga–N–Ga 113 to 176°).", "The LaN in the mixture lies 12 meV per atom below a measured form, which is in space group Fm-3m (COD 1537959).", "The relaxed crystal is itself among the listed phases, one from the Materials Project, and the Materials Project or the COD lists a sample in its space group.", "No moments survive from a start with parallel spins.", "The band gap is indirect, from Γ to a point near k = (0.06, 1, −0.06). The least direct gap lies at the zone-boundary point k = (0, 1, 0). Here k is in the reciprocal axes of the conventional cell."]}, "run_times": {"relaxation_and_ground_state": ["r²SCAN single point, 2 runs (24 atoms): 22 s (30 k-points, spin-polarised) and 48 s (120 k-points) on 4 vCPUs.", "r²SCAN relaxation (24 atoms, 30 k-points, 6 steps): 36 s on 4 vCPUs (Intel Xeon 6975P-C).", "r²SCAN single point with band energies, 3 runs (24 atoms, 30 k-points): from 18 s (bands at 15 k-points) to 72 s (bands at 67 k-points) on 4 vCPUs, summing to 1.9 min.", "Together these used 15 vCPU-minutes."]}}